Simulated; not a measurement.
{"formula": "Bi12TiO20", "space_group": "I23", "property": "core-level binding energy in X-ray photoemission", "of": {"line": "O 1s"}, "method": {"name": "HSE06 without the valence electrons' spin–orbit coupling, with a core electron taken out of one atom in a supercell of 33 atoms, and the valence electrons relaxed (ΔSCF)", "program": "dft", "known_error": "In our tests without moments, this calculation in HSE06 missed 25 measured lines of B to Ti by 0.45 eV on average, mostly on the low side."}, "notes": ["The hole leaves the supercell charged. The DFT code adds 0.45 eV for its periodic images, with the electrons' permittivity of 5.7 that it gives in r²SCAN.", "Counted from the valence band's top, an energy tells as much of that top as of the atom's charge, and a spectrum that is counted from the Fermi level would lie higher.", "The sites of O are numbered as the structure lists them, and a value without a site is the mean over its atoms.", "The energies are the calculation's own, with no measured line to set their scale. In the supercell, the DFT code's search for a lower state of the electrons was off. Satellites, vibrations and surfaces are left out.", "The remaining notes are on the crystal's structure and ground state.", "With spin–orbit coupling a gap in r²SCAN is usually too narrow, so it needn't be nearer the real one than the gap without."], "caution": "The crystal's structure or ground state is in some doubt; see the notes after the results.", "values": {"binding_energy_from_the_valence_band_top_eV": 526.77, "binding_energy_from_the_valence_band_top_by_site_eV": {"O1": 526.95, "O2": 526.41, "O3": 526.83}, "counted_from": "the valence band's top"}, "structure": {"cell": {"a": 10.217}, "sites": [["Bi", "24f", 0.0159, 0.1769, 0.3189], ["Ti", "2a", 0, 0, 0], ["O", "8c", 0.1932, 0.1932, 0.1932], ["O", "8c", 0.3967, 0.3967, 0.3967], ["O", "24f", 0.0125, 0.3667, 0.7478]], "relaxed_in": "r²SCAN", "starting_structure": "a calculated one from the Materials Project"}, "ground_state": {"method": "r²SCAN", "program": "dft", "energy_above_hull_meV_per_atom": 0, "magnetic_order": "none"}, "notes_on_the_results": {"notes": ["The same calculation in plain r²SCAN gives a mean of 527.97 eV. Part of that difference is the core's own, and alike in all of the element's crystals.", "The remaining notes are on the crystal's structure and ground state.", "The ground state's band edges weren't searched for again with spin–orbit coupling, so its gap with that may be too wide.", "Without spin–orbit coupling, a wide gap in r²SCAN of an oxide of Bi is typically within about 10% of the measured edge of absorption."]}, "run_times": {"this_property": ["HSE06 single point (33 atoms, 2×2×2 k-mesh): 2.5 min on 16 vCPUs (Intel Xeon).", "r²SCAN DFPT permittivity and Born charges with their ground state (33 atoms, 32 k-points, 160-point k-mesh for the field's response in a reduced basis): 24 min on 16 vCPUs (Intel Xeon).", "pydefect, image-charge correction: 2 s on 4 vCPUs (AMD EPYC).", "HSE06 ΔSCF core-level binding energy from a ground state and a spin-polarised core-hole run, 3 runs (33 atoms, 2×2×2 k-mesh): 2.6 to 10 min each on 16 vCPUs, summing to 18 min.", "r²SCAN single point (33 atoms, 2×2×2 k-mesh): 8 s on 4 vCPUs (AMD EPYC).", "r²SCAN ΔSCF core-level binding energy from a ground state and a spin-polarised core-hole run, 3 runs (33 atoms, 2×2×2 k-mesh): 12 to 17 s each on 16 vCPUs (AMD EPYC), summing to 42 s.", "Together these used 12 vCPU-hours."]}}